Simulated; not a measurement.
{"step": "AlI* + H* → Al* + HI*", "face": "RhAl(110)", "about": "Part of a network of reactions for the thermal atomic layer deposition of RhAl on itself. The slab was cut from the crystal at rev-vdW-DF2's lattice (a = 2.990 Å), and is 6.4 Å thick, with its lowest 50% of atoms held and Al and Rh outermost. In rev-vdW-DF2 it had the lowest surface energy of 8 endings of 5 low-index faces that aren't polar, each in its smallest cell, at chemical potentials midway between those of the film's equilibria with its two neighbouring solids. In rev-vdW-DF2's tests of this slab with Cl, CO and an adatom, a finer k-mesh than the energies' moved an energy of adsorption by up to 0.04 eV (2.3%), a wider cell (where the site was the same) by 0.009 eV (0.5%), and more held layers by 0.06 eV (3.7%), where the percentages are of those energies' mean size.", "method": "Plane-wave PAW DFT in our DFT code. rev-vdW-DF2 made the structures and vibrations, from starts that learned potentials proposed, and r²SCAN+rVV10, optB88-vdW and RPBE are single points on those structures. optB88-vdW is close kin to rev-vdW-DF2, so their agreement shows little, and RPBE has no dispersion, so it binds large fragments too weakly. A star marks what is adsorbed. Each fragment is alone in its cell on a clean face, where a film that grows is crowded and rough. Energies are electronic, with no zero-point energy unless they say so. The slab is Al32Rh32, with its lowest 32 atoms held, in a cell of 1.01 nm² by 25 Å, with a dipole correction. Its k-mesh is 2×2 shifted for structures and 3×3 for energies, which are extrapolated from a Gaussian smearing of 0.2 eV. Each energy had a search for lower electronic states. rev-vdW-DF2's also tested for a magnet, and the other methods have spin only where it found one. Wavenumbers are with the slab held still, so by the reduced mass the stretch of a bond to one of its atoms is too low, by up to about half where that atom is much the lighter. Reactants and products are each at their lowest found, and apart, from runs that aren't among those timed here. Atoms count as bonded within 1.22 times the sum of their covalent radii plus 0.1 Å, and hollows of different stacking aren't told apart.", "search": "The learned potential PET-MAD began 36 scans and 80 guesses with the bonds half made, and refined the lowest, which it also tried at 24 other places. DFT tried 1 of the lowest paths, and a lower one may exist. Moves between sites and conformers are taken to be faster than the step. One calculator jumped between all these structures, which is the likely cause of any warning on its trajectory's energy.", "known_errors": ["Against 15 barriers of small molecules on Ru, Rh, Ir and NiAl, derived from measurements (three are those of functionals that match molecular beams, one of them RPBE), the mean absolute error was 0.41 eV (46% of the mean size) in rev-vdW-DF2, 0.50 (55%) in r²SCAN+rVV10, 0.35 (39%) in optB88-vdW and 0.16 (18%) in RPBE. On average rev-vdW-DF2 put the 7 from the gas 0.56 eV (77%) too low, the 5 splittings on the surface 0.29 eV (31%) too low and the 3 recombinations 0.28 eV (22%) too high. In rev-vdW-DF2, 29 differences between them of over 0.2 eV (0.87 on average) were 58% off, and 86% had the right sign. So rev-vdW-DF2 missed our pass mark (0.2 eV and 25%, with differences under 50% off and 85% right in sign). RPBE met it. Trends between faces are barely tested. No measured case had a halogen, a precursor or a large ligand, or was on Mo or a silicide.", "In all 26 whole reactions that were checked against tabulated enthalpies (of metal halides, carbonyls and RuO₄), all four methods put the way from the gaseous precursor to the film too far uphill, by a mean 1.6 to 1.9 eV a molecule (47% to 57% of the mean size). Their spread doesn't show this error, and how it's shared among the steps is unknown.", "A random 162 steps were searched again on PET-MAD alone, about three times as hard and from another seed. In rev-vdW-DF2 its top was over 0.1 eV lower (about 14% of a typical barrier) in 24, and that much higher in 11. Only 10 of the lower ones were converged saddles that lead to the products, and those were at most 0.5 eV lower.", "As a test of the program alone, VASP made r²SCAN+rVV10 single points on the same structures for 1099 steps of smaller fragments without spin. Its barriers differed from our DFT code's by a mean 0.004 eV (0.6% of their mean size), and by at most 0.03."], "outcome": "On the lowest proposed path DFT couldn't converge this step's saddle, so the barrier is only an estimate, which may be too high or too low. The top is no stationary point: DFT relaxed it with its reacting coordinates held where PET-MAD's path was highest, and with springs on any other bond within the adsorbate that was about to part. Its distances from the slab were held too, as a first relaxation slid away from that point or was otherwise unsound. ", "reaction_energy_eV": {"rev-vdW-DF2": 1.85, "r²SCAN+rVV10": 2.05, "optB88-vdW": 1.87, "RPBE": 2.15, "range": "0.30 eV, 15% of their mean size (0.20 eV without RPBE)", "signs": "agree"}, "in_rev-vdW-DF2": {"apart": {"AlI*": "Al to 2 Al and 2 Rh", "H*": "H to 1 Al and 2 Rh", "Al*": "Al to 2 Al and 2 Rh", "HI*": "I to 1 Rh"}, "at_the_top": {"bonds_to_the_slab_Å": {"Al1–Rh(s)": [2.37, 2.37], "Al1–Al(s)": [2.86, 2.87]}, "own_bonds_Å": {"I2–H3": 1.61}, "bader_charge_e": 1.05, "bader_charges_e": {"Al1": 1.03, "I2": 0.07, "H3": -0.05}, "work_function_eV": {"clean": 5.05, "with_it": 4.34}, "d_band_centre_of_the_bonded_atoms_when_clean_eV": -1.61, "largest_move_of_a_slab_atom_Å": 0.13, "wavenumbers_cm-1": "231i 184i 12i 9 11 143 215 307 2314", "structure_Å": "Al1 0.00 0.00 1.74; I2 -0.40 0.43 5.79; H3 -1.72 1.27 5.42; Al(s) 1.80 -1.27 -0.09; Al(s) -1.80 1.27 -0.10; Rh(s) 0.86 1.23 -0.10; Rh(s) -0.87 -1.22 -0.10"}}, "run_times": ["a search for a fragment's poses with the learned potential PET-MAD (66 atoms): 74 s on 16 vCPUs (AMD EPYC).", "a search for a step's saddles with the learned potential PET-MAD (67 atoms): 962 s on 16 vCPUs (AMD EPYC).", "rev-vdW-DF2 search for a saddle and its ends in our DFT code, with the learned potential PET-MAD choosing the steps (67 atoms): 2,152 s on 16 vCPUs (Intel Xeon).", "rev-vdW-DF2 relaxation of a slab in our DFT code (64 atoms): 21 s on 16 vCPUs (AMD EPYC).", "rev-vdW-DF2 single point on a slab in our DFT code, with a search for lower electronic states, 3 runs (64 to 67 atoms): 12 to 234 s each on 16 vCPUs (AMD EPYC, Intel Xeon).", "r²SCAN+rVV10 single point on a slab in our DFT code, with a search for lower electronic states, 2 runs (64 to 67 atoms): 72 to 77 s each on 16 vCPUs (AMD EPYC).", "optB88-vdW single point on a slab in our DFT code, with a search for lower electronic states, 2 runs (64 to 67 atoms): 21 to 56 s each on 16 vCPUs (AMD EPYC).", "RPBE single point on a slab in our DFT code, with a search for lower electronic states, 2 runs (64 to 67 atoms): 18 to 23 s each on 16 vCPUs (AMD EPYC).", "rev-vdW-DF2 relaxation of a held top in our DFT code, with the learned potential PET-MAD choosing the steps (67 atoms): 44 s on 16 vCPUs (AMD EPYC).", "rev-vdW-DF2 force constants of an adsorbate by finite differences in our DFT code (67 atoms): 207 s on 16 vCPUs (Intel Xeon)."]}